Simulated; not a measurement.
{"step": "TiF4* → TiF3* + F*", "covered_by": "F*, 21 in the cell, or 15.0 a nm²", "face": "Al₃Ti(110)", "about": "Part of a network of reactions for the thermal atomic layer deposition of Al3Ti on itself. The slab was cut from the crystal at rev-vdW-DF2's lattice (a = 3.833, c = 8.610 Å), and is 8.1 Å thick, with its lowest 57% of atoms held and Al outermost. In rev-vdW-DF2 it had the lowest surface energy of 23 endings of 9 low-index faces that aren't polar, each in its smallest cell, at chemical potentials midway between those of the film's equilibria with its two neighbouring solids. In rev-vdW-DF2's tests of this slab with Cl, CO and an adatom, a finer k-mesh than the energies' moved an energy of adsorption by up to 0.03 eV (1.9%), a wider cell (where the site was the same) by 0.007 eV (0.5%), and more held layers by 0.07 eV (4.5%), where the percentages are of those energies' mean size.", "method": "Plane-wave PAW DFT in our DFT code. rev-vdW-DF2 made the structures and vibrations, from starts that learned potentials proposed, and r²SCAN+rVV10, optB88-vdW and RPBE are single points on those structures. optB88-vdW is close kin to rev-vdW-DF2, so their agreement shows little. RPBE has no dispersion, so it binds large fragments too weakly, to the slab and to each other. A star marks what is adsorbed. Energies are electronic, with no zero-point energy unless they say so. PET-MAD ran with D3 dispersion. The slab is Al66Ti18, with its lowest 48 atoms held, in a cell of 1.40 nm² by 25 Å, with a dipole correction. Its k-mesh is 2×2 shifted for structures and 3×3 shifted for energies, which are extrapolated from a Gaussian smearing of 0.2 eV. Each energy had a search for lower electronic states. rev-vdW-DF2's also tested for a magnet, and the other methods have spin only where it found one. In a bond or a structure the slab's atoms are marked (s) and the layer's (l), and z is from the slab's highest atom under the layer alone. Atoms count as bonded within 1.22 times the sum of their covalent radii plus 0.1 Å, and hollows of different stacking aren't told apart. Wavenumbers are with the slab held still, so by the reduced mass the stretch of a bond to one of its atoms is too low, by up to about half where that atom is much the lighter. The layer is held still too, so the stretch of a heavy atom's bond to one of its light atoms can be several times too low. The layer's copies are spectators, and whatever the equation names is added to them. Every structure has that same count, which stay whole on the slab but are arranged anew, and its energy is taken against the layer alone, as its own search arranged it, which needn't be the lowest way. What is added can squeeze the spectators into the rest of a small cell, which can cost more than on a wide face at this coverage. Only a metal atom that is added, bare or in a complex, may bond to spectators, and not if one of its ligands is their like. Any other bond to one counts as another species, and so as another step. Whether such a layer would form, or last at a process's temperature, isn't tested here. Each reactant and product is at its lowest found, in a cell of its own with the whole layer. But TiF4* was sought by landing the free molecule, so a lower form may lie behind a barrier. A path may pass through such a form, and the values still count from the given one.", "the_layer_alone_in_rev-vdW-DF2": {"copies_by_their_bonds": {"F to 2 Al": 16, "F to 1 Al and 1 Ti": 4, "F to 2 Al and 1 Ti": 1}, "it_rebuilds_the_face": "It moves atoms of the slab by up to about 1.3 Å."}, "search": "The learned potential PET-MAD began 36 scans and 80 guesses with the bonds half made, tried tops in 144 further arrangements of the spectators, and refined the lowest. DFT tried 3 of its lowest paths, and a lower one may exist. Moves between sites, of the spectators too, are taken to be faster than the step.", "known_errors": ["Against 15 barriers of small molecules on Ru, Rh, Ir and NiAl, derived from measurements (three are those of functionals that match molecular beams, one of them RPBE), the mean absolute error was 0.41 eV (46% of the mean size) in rev-vdW-DF2, 0.50 (55%) in r²SCAN+rVV10, 0.35 (39%) in optB88-vdW and 0.16 (18%) in RPBE. On average rev-vdW-DF2 put the 7 from the gas 0.56 eV (77%) too low, the 5 splittings on the surface 0.29 eV (31%) too low and the 3 recombinations 0.28 eV (22%) too high. In rev-vdW-DF2, 29 differences between them of over 0.2 eV (0.87 on average) were 58% off, and 86% had the right sign. So rev-vdW-DF2 missed our pass mark (0.2 eV and 25%, with differences under 50% off and 85% right in sign). RPBE met it. Trends between faces are barely tested. No measured case had a halogen, a precursor or a large ligand, or was on Mo or a silicide.", "In all 26 whole reactions that were checked against tabulated enthalpies (of metal halides, carbonyls and RuO₄), all four methods put the way from the gaseous precursor to the film too far uphill, by a mean 1.6 to 1.9 eV a molecule (47% to 57% of the mean size). Their spread doesn't show this error, and how it's shared among the steps is unknown.", "That check is of clean faces. Among spectators only two values were checked, water's binding among O on Ru and CO's barrier to burning among O on Rh (with 0.44 of a layer, against the measured 0.5), and the mean absolute error was 0.18 eV (20% of the mean size) in rev-vdW-DF2, 0.33 (37%) in r²SCAN+rVV10, 0.18 (21%) in optB88-vdW and 0.27 (30%) in RPBE. These are too few for a pass.", "A lower arrangement may exist. A fragment that is no step's reactant has seldom had such a start.", "Of 161 random states and tops on covered faces, a search twice as long from another seed found one lower by over 0.1 eV for 29 (18%), by 1.12 eV at most, and only a higher one for 25. It found one for 1 of the 2 that had none.", "In 14 random cases with no spin in the narrower cells, VASP's r²SCAN+rVV10 gave the saddles' heights over their two ends within 0.008 eV of this program's on average (1.0% of their mean size), and 0.04 eV at worst."], "outcome": "On the lowest proposed path DFT couldn't converge this step's saddle, so the barrier is only an estimate, which may be too high or too low. The top is no stationary point: DFT relaxed it with its reacting coordinates held where PET-MAD's path was highest, and with springs on any other bond within the adsorbate that was about to part. Its distances from the slab were held too, as a first relaxation slid away from that point or was otherwise unsound. ", "top_above_the_reactants_eV": {"clean": {"rev-vdW-DF2": 1.02, "r²SCAN+rVV10": 1.17, "optB88-vdW": 1.03, "RPBE": 0.93}}, "top_above_the_free_molecule_eV": {"clean": {"rev-vdW-DF2": -1.32, "r²SCAN+rVV10": -1.52, "optB88-vdW": -1.45, "RPBE": -0.31}}, "in_rev-vdW-DF2": {"apart": {"TiF4*": "it lies clear of the slab", "F*": "F to 2 Al"}, "at_the_top": {"bonds_to_the_slab_Å": {"Ti1–Al(s)": [2.74], "F5–Al(s)": [1.79, 2.24]}, "own_bonds_Å": {"Ti1–F2": 1.76, "Ti1–F3": 1.77, "Ti1–F4": 1.79, "Ti1–F5": 2.37}, "bader_charge_e": -0.85, "bader_charges_e": {"Ti1": 1.89, "F2": -0.6, "F3": -0.62, "F4": -0.62, "F5": -0.9}, "work_function_eV": {"the_layer_alone": 4.83, "with_it": 5.13}, "wavenumbers_cm-1": "50i 52 56 78 106 130 166 198 212 234 245 430 655 719 749", "to_the_nearest_spectators_Å": ["F5–F(l) 2.60", "F5–F(l) 2.79", "F3–F(l) 2.81"], "structure_Å": "Ti1 0.00 0.00 2.08; F2 0.22 1.20 3.35; F3 1.47 -0.99 2.02; F4 -1.41 -1.09 2.25; F5 -1.62 1.44 1.11; Al(s) 0.27 1.68 -0.07; Al(s) -2.67 1.10 -0.29; F(l) -3.46 2.72 -0.19; F(l) -4.20 0.53 0.56; F(l) 1.61 -3.57 0.92"}}, "notes": ["TiF4* is bound differently on the clean face (Ti to 4 Al and 1 Ti; F to 1 Al (×4)), so the two faces' values are of unlike states.", "In RPBE the reactant lies above the free molecule at this structure, so barriers and rates from that state mean little there."], "doubts": ["Some of these results are doubtful; see the notes after them."], "notes_on_the_results": {"doubts": ["TiF4*, with the layer, moves an atom of the slab by about 1.28 Å, so it doesn't simply lie on the face as that was cut.", "In rev-vdW-DF2 1 of 5 starts of TiF4* didn't stay as they were. The lowest of those moved an atom of the surface by 1.9 Å, 1.52 eV above the given state.", "F*, with the layer, moves an atom of the slab by about 1.42 Å, so it doesn't simply lie on the face as that was cut.", "In rev-vdW-DF2 2 of 5 starts of F* didn't stay as they were. The lowest of those moved an atom of the surface by 1.9 Å, 0.37 eV below the given state, which may be short-lived.", "The top, with the layer, moves an atom of the slab by about 1.32 Å, so it doesn't simply lie on the face as that was cut."]}, "run_times": ["a search for a fragment's layers with the learned potential PET-MAD (114 atoms): 4,804 s on 16 vCPUs (AMD EPYC).", "anneals by molecular dynamics, and relaxations with a learned potential, and not DFT (105 atoms): 137 s on one shared H100.", "relaxations with a learned potential, and not DFT (105 atoms): 3 s on one shared H100.", "rev-vdW-DF2 relaxation of a slab in our DFT code, 5 runs (105 atoms): 54 to 110 s each on 16 vCPUs (AMD EPYC).", "rev-vdW-DF2 single point on a slab in our DFT code, with a search for lower electronic states, 4 runs (105 to 110 atoms): 32 to 362 s each on 16 vCPUs (AMD EPYC, Intel Xeon).", "a search for a fragment's poses with the learned potential PET-MAD (89 atoms): 712 s on 16 vCPUs (Intel Xeon).", "a search for a step's saddles with the learned potential PET-MAD, 2 runs (89 to 110 atoms): 366 to 3,610 s each on 16 vCPUs (AMD EPYC).", "a search for a fragment's poses among spectators with the learned potential PET-MAD (110 atoms): 1,432 s on 16 vCPUs (Intel Xeon).", "rev-vdW-DF2 search for a saddle and its ends in our DFT code, with the learned potential PET-MAD choosing the steps, 2 runs (110 atoms): 1,504 to 1,923 s each on 16 vCPUs (AMD EPYC).", "r²SCAN+rVV10 single point on a slab in our DFT code, with a search for lower electronic states, 2 runs (105 to 110 atoms): 115 to 195 s each on 16 vCPUs (AMD EPYC, Intel Xeon).", "optB88-vdW single point on a slab in our DFT code, with a search for lower electronic states, 2 runs (105 to 110 atoms): 42 to 61 s each on 16 vCPUs (AMD EPYC, Intel Xeon).", "RPBE single point on a slab in our DFT code, with a search for lower electronic states, 2 runs (105 to 110 atoms): 28 to 52 s each on 16 vCPUs (AMD EPYC, Intel Xeon).", "rev-vdW-DF2 relaxation of a held top in our DFT code, with the learned potential PET-MAD choosing the steps (110 atoms): 104 s on 16 vCPUs (AMD EPYC).", "rev-vdW-DF2 force constants of an adsorbate by finite differences in our DFT code (110 atoms): 433 s on 16 vCPUs (AMD EPYC)."]}